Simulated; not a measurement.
{"material": "amorphous InGaZnO₄", "defect": "Si in place of Zn", "method": "These results are calculated by density functional theory, in the hybrid HSE06 unless a key names another functional. The film is modelled by 6 periodic cells, with no surface, which were chosen from 8 for a low energy and a wide gap. First the learned potential PET-MAD-S 1.6 quenched them from the melt at about 60 K/ps, with springs to keep hot anions from pairing. r²SCAN then aged each by keeping whichever of over 100 local disturbances lowered it, and r²SCAN+rVV10 relaxed it to zero stress. Plain r²SCAN then relaxed its atoms once more. Each site is a random Zn atom of a cell. The film only relaxes about the defect, and isn't melted or annealed with it, so an impurity that was there during growth may be bonded otherwise. Our plane-wave PAW DFT code relaxed each charge at fixed volume and spin, first in r²SCAN (500 eV) from distorted starts and from the neighbouring charges' structures, and then in HSE06 (450 eV) from the best of those, at the k-point (¼, ¼, ¼), with Γ too for the band edges. Spin–orbit coupling and zero-point motion are left out. Charged cells have Kumagai and Oba's correction, and vertical levels that of Gake et al., both in our own code, with the film's dielectric constants from perturbation theory in r²SCAN, at Γ in one to three of its cells.", "known_error": "In our tests, mostly on vacancies, H and main-group guests in oxides and nitrides, a site's thermodynamic level in HSE06 moved by 0.05 eV in VASP at the same structures (root mean square), by 0.2 in a cell four times as large, and by 0.2 with 60% more starts, which moved a mean of six sites by 0.1. Most hardly moved, and a few by 1 eV or more. Those starts moved HSE06's vertical levels by 0.4 eV, and formation energies in both HSE06 and r²SCAN by 0.2, apart from two sites in Si₃N₄. Where we compared them, HSE06's gaps of such cells lay from about 1.5 eV under measured ones (SiO₂ and AlN) to about 1 over (Nb₂O₅), so whether a level near an edge is in a real film's gap isn't settled.", "check_against_measurements": "In HSE06, eleven vertical levels in amorphous oxides were 0.9 eV from measured absorption, photoemission and detrapping energies (root mean square), which misses our bar of 0.6, though an absorption also has the attraction that these leave out. The error in a change was 1.2 eV, against 2.1 for predicting none. HSE06's thermodynamic levels in two silicate glasses failed against redox potentials in melts: under 80% of pairs were in order, and changes were worse than predicting none. A melt compensates each charge and these cells don't, and the errors follow the defect's charge, by about 1 eV for each unit.", "definitions": "A level is the Fermi level at which two relaxed charges are equal in energy, whatever barrier lies between them. A vertical level keeps the atoms of its first charge, and has no attraction between electron and hole. Each method's edges are its own highest filled and lowest empty levels of the same cell with nothing added. They can be tail states, and they and the film's own traps can lie on the miscoordinated atoms that a fast quench leaves. U is the level at which a charge gains an electron less that at which it loses one. It is given only at sites where every carrier is on or beside the defect, and the spin on the Si changes in both steps with no bond between anions made or broken, so its mean needn't be the difference of the mean levels. A carrier counts as spread if under about half of it lies in a sphere of 15 atoms' volume. So small a cell can't hold a shallow, hydrogen-like state. A state with no unpaired electron is spin-restricted. Each method has its own state of each charge, which is the lowest that it found, except that one with a spread carrier has to be 0.7 eV lower to count, and one with a carrier trapped elsewhere 0.5 eV. Charges that weren't tried can be lower, as the film itself can trap further carriers. A bond is any contact within 0.45 Å of the covalent radii's sum that no third atom bridges at over 80°. Formation energies have the Fermi level at the method's own valence edge, and exchange atoms with Si and hcp Zn. They leave out what the glass itself gained, where undoing the defect shows a gain. If the Si held all the change, its formal valence would be the charge plus 2. An atom's spin or share is that in its Voronoi cell.", "charges_tried": ["+2", "+1", "0", "−1"], "site": "1 of 6", "place_angstrom": [10.31, 8.85, 5.02], "bonds_of_the_Zn_that_was_there_in_r2scan": "O at 1.89, O at 1.97, O at 1.99, O at 2.16 Å", "the_host_cells_atoms_by_number_of_bonds_in_r2scan": {"Ga": {"4": 6, "5": 8, "6": 1}, "In": {"5": 6, "6": 9}, "O": {"2": 1, "3": 20, "4": 38, "5": 1}, "Zn": {"4": 11, "5": 3, "6": 1}}, "structure_before_relaxing_made_from_the_r2scan_host": {"lattice_angstrom": [[10.942, -0.154, -0.306], [-0.154, 10.827, 0.158], [-0.302, 0.157, 10.75]], "positions_angstrom": {"Ga1": [3.92, 10.62, 8.98], "Ga2": [4.67, 2.75, 1.48], "Ga3": [8.18, 0.43, 5.32], "Ga4": [5.01, 9.77, 6.33], "Ga5": [0.41, 10.18, 9.8], "Ga6": [4.98, 7.7, 8.51], "Ga7": [7.88, 6.59, 10.1], "Ga8": [2.89, 10.76, 1.01], "Ga9": [5.82, 5.01, 3.67], "Ga10": [0.45, 5.38, 10.34], "Ga11": [8.26, 3.6, 6.56], "Ga12": [8.92, 6.56, 2.73], "Ga13": [6.26, 7.88, 3.9], "Ga14": [7.44, 6.81, 6.64], "Ga15": [8.37, 9.06, 1.46], "In16": [-0.2, 1.94, 5.29], "In17": [5.55, 2.37, 5.08], "In18": [5.66, 10.84, 2.97], "In19": [5.35, 5.43, 0.11], "In20": [1.69, 7.91, 7.05], "In21": [1.86, 0.28, 6.72], "In22": [2.35, 1.67, 3.27], "In23": [3.07, 6.03, 2.58], "In24": [0.12, 4.09, 2.6], "In25": [2.75, 7.51, -0.29], "In26": [2.45, 4.02, 5.53], "In27": [0.57, 8.9, 2.4], "In28": [7.82, 9.44, 8.82], "In29": [8.68, 3.73, 10.2], "In30": [10.15, 1.23, 0.97], "O31": [9.84, 9.07, 9.24], "O32": [10.08, 5.34, 3.38], "O33": [4.79, 6.64, 4.02], "O34": [7.09, 9.92, 10.76], "O35": [3.82, 6.34, 9.24], "O36": [3.52, 3.52, 7.54], "O37": [9.29, 3.31, 8.1], "O38": [1.39, 9.42, 11.23], "O39": [9.79, 8.13, 3.26], "O40": [4.58, 4.26, 5.17], "O41": [9.6, 5.67, 9.81], "O42": [1.33, 4.12, 9.21], "O43": [6.87, 3.57, 4.03], "O44": [8.33, 0.29, 7.45], "O45": [0.33, 1.56, 7.42], "O46": [2.93, 1.9, 1.26], "O47": [1.66, 6.07, 0.93], "O48": [4.3, 7.04, 1.15], "O49": [4.81, 9.42, 4.46], "O50": [6.53, 3.07, 7.01], "O51": [3.78, 11.0, 7.17], "O52": [2.11, 4.25, 3.4], "O53": [8.77, 2.26, 5.42], "O54": [2.21, -0.34, 2.62], "O55": [9.93, 10.03, 1.48], "O56": [2.04, 1.89, 5.3], "O57": [8.43, 5.36, 6.09], "O58": [6.29, 0.52, 5.81], "O59": [7.02, 4.96, 10.36], "O60": [2.82, 0.84, 9.75], "O61": [5.72, 6.28, 7.21], "O62": [6.14, 7.41, 10.08], "O63": [4.22, 3.69, 10.53], "O64": [6.76, 8.94, 2.45], "O65": [2.45, 5.96, 6.43], "O66": [1.06, 6.87, 9.0], "O67": [7.18, 8.17, 5.47], "O68": [4.83, 4.52, 2.15], "O69": [5.95, 9.24, 7.88], "O70": [6.26, 1.79, 1.43], "O71": [7.18, 6.3, 3.23], "O72": [4.48, 1.68, 3.42], "O73": [1.47, 9.47, 5.53], "O74": [0.13, 1.08, 10.25], "O75": [8.47, 7.42, 11.72], "O76": [7.66, 0.65, 3.5], "O77": [-0.36, 7.47, 6.56], "O78": [9.75, 10.63, 5.23], "O79": [3.97, 8.96, 9.68], "O80": [1.44, 9.65, 8.36], "O81": [11.18, 1.84, 2.84], "O82": [5.44, 1.08, 9.13], "O83": [4.58, 10.18, 1.33], "O84": [0.31, 4.06, 5.92], "O85": [2.0, 7.68, 3.3], "O86": [8.15, 7.33, 8.29], "O87": [9.11, 3.06, 1.6], "O88": [3.84, 8.24, 6.88], "O89": [8.72, 1.49, -0.64], "O90": [0.32, 3.55, 0.58], "Zn91": [0.23, 3.51, 7.78], "Zn92": [1.79, 2.4, -0.31], "Zn93": [9.68, 1.3, 8.42], "Zn94": [5.19, 4.44, 7.19], "Zn95": [7.72, 2.47, 2.73], "Zn96": [6.65, 0.99, 10.67], "Zn97": [2.66, 5.19, 8.29], "Zn98": [6.65, 1.21, 7.69], "Zn99": [5.57, 8.6, 0.63], "Zn100": [10.29, 5.62, 5.32], "Zn101": [4.0, 2.49, 9.1], "Zn102": [2.89, 9.17, 4.14], "Zn103": [4.2, 6.64, 5.83], "Zn104": [10.15, 7.34, 8.29], "Si105": [10.31, 8.85, 5.02]}}, "gap_in_hse06_ev": 2.77, "gap_in_r2scan_ev": 1.57, "levels": [{"charges": "+2/+1", "above_valence_edge_in_hse06_ev": null, "below_conduction_edge_in_hse06_ev": null, "notes_on_hse06": ["Here there is no value, as a carrier is spread over the cell at charge +1."]}, {"charges": "+1/0", "above_valence_edge_in_hse06_ev": null, "below_conduction_edge_in_hse06_ev": null, "notes_on_hse06": ["Here there is no value, as a carrier is spread over the cell at charge +1."]}, {"charges": "0/−1", "above_valence_edge_in_hse06_ev": null, "below_conduction_edge_in_hse06_ev": null, "notes_on_hse06": ["Here there is no value, as a carrier is spread over the cell at charge −1."]}, {"charges": "+2/0", "above_valence_edge_in_hse06_ev": 3.04, "below_conduction_edge_in_hse06_ev": -0.27, "above_valence_edge_in_r2scan_ev": 2.11, "notes_on_hse06": ["Here it lies above the conduction edge, so charge 0 is at best metastable.", "Here a carrier lies mainly on the film's atoms beyond the defect's first neighbours at charge 0, in a trap that the film has anyway or that the defect made."]}], "states_in_hse06": [{"charge": "+2", "unpaired_electrons": 0, "lowest_of_the_charges_tried_at_fermi_levels": "throughout the gap", "formation_energy_in_r2scan_ev": -6.32, "correction_included_in_hse06_ev": 0.46, "bonds_of_the_added_Si": "O at 1.60, O at 1.64, O at 1.66, O at 1.71 Å", "unpaired_electrons_tried_in_either_method": [0], "starts": {"HSE06": 1, "r²SCAN": 7}, "largest_force_ev_per_angstrom": 0.015, "relaxed_positions_of_atoms_that_moved_over_0.15_angstrom": {"Ga10": [0.45, 5.24, 10.44], "Ga14": [7.53, 6.69, 6.72], "In16": [-0.13, 2.1, 5.29], "In20": [1.59, 8.05, 6.91], "O39": [9.6, 8.08, 3.44], "O49": [4.98, 9.3, 4.49], "O65": [2.36, 6.07, 6.33], "O66": [1.1, 6.99, 8.78], "O67": [7.72, 7.95, 5.3], "O69": [6.1, 9.09, 7.69], "O72": [4.48, 1.5, 3.55], "O73": [1.67, 9.58, 5.48], "O77": [-0.63, 7.65, 6.24], "O78": [9.39, 10.02, 5.34], "Zn97": [2.56, 5.32, 8.22], "Zn104": [10.19, 7.31, 8.6], "Si105": [9.32, 8.45, 5.02]}}, {"charge": "+1", "unpaired_electrons": 1, "carriers": "some spread over the cell", "bonds_of_the_added_Si": "O at 1.60, O at 1.64, O at 1.65, O at 1.71 Å", "atoms_with_most_spin": [{"atom": "In27", "spin": 0.04, "from_the_added_atom_angstrom": 3.7, "bonds": "O at 2.04, O at 2.08, O at 2.15, O at 2.30, O at 2.50 Å"}], "unpaired_electrons_tried_in_either_method": [1], "starts": {"HSE06": 2, "r²SCAN": 18}, "largest_force_ev_per_angstrom": 0.026, "relaxed_positions_of_atoms_that_moved_over_0.15_angstrom": {"Ga10": [0.44, 5.25, 10.44], "Ga14": [7.52, 6.69, 6.72], "In16": [-0.14, 2.11, 5.29], "In20": [1.58, 8.05, 6.91], "O39": [9.56, 8.08, 3.45], "O49": [4.98, 9.31, 4.48], "O65": [2.36, 6.07, 6.33], "O66": [1.09, 6.99, 8.77], "O67": [7.69, 7.95, 5.31], "O69": [6.09, 9.09, 7.68], "O72": [4.48, 1.52, 3.54], "O73": [1.65, 9.58, 5.48], "O77": [-0.65, 7.65, 6.25], "O78": [9.38, 10.01, 5.35], "Zn97": [2.55, 5.32, 8.21], "Zn104": [10.19, 7.31, 8.58], "Si105": [9.3, 8.45, 5.02]}}, {"charge": "0", "unpaired_electrons": 0, "carriers": "some trapped elsewhere in the film", "formation_energy_in_r2scan_ev": -2.09, "bonds_of_the_added_Si": "O at 1.61, O at 1.66, O at 1.66, O at 1.68 Å", "shortest_new_or_shortened_unbridged_contacts_between_the_films_cations": ["In16–In21 at 2.67 Å"], "trapped_pairs": [{"what": "a pair of electrons", "mainly_on": [{"atom": "In16", "share": 0.22, "from_the_added_atom_angstrom": 3.8, "bonds": "O at 2.05, O at 2.14, O at 2.26, In at 2.67 Å"}, {"atom": "In21", "share": 0.16, "from_the_added_atom_angstrom": 3.4, "bonds": "O at 2.14, O at 2.15, O at 2.29, O at 2.42, O at 2.51, In at 2.67 Å"}, {"atom": "O45", "share": 0.13, "from_the_added_atom_angstrom": 4.5, "bonds": "Zn at 1.94, Ga at 2.01, Zn at 2.03, In at 2.42 Å"}, {"atom": "O56", "share": 0.1, "from_the_added_atom_angstrom": 5.4, "bonds": "In at 2.06, In at 2.09, In at 2.24, In at 2.51 Å"}]}], "other_minima": [{"uncorrected_energy_over_this_in_hse06_ev": 0.23, "unpaired_electrons": 0, "carriers": "some spread over the cell"}, {"uncorrected_energy_over_this_in_hse06_ev": 0.94, "unpaired_electrons": 2, "carriers": "some away from the defect"}], "unpaired_electrons_tried_in_either_method": [0, 2], "starts": {"HSE06": 3, "r²SCAN": 33}, "largest_force_ev_per_angstrom": 0.032, "relaxed_positions_of_atoms_that_moved_over_0.15_angstrom": {"Ga1": [3.68, 10.57, 8.87], "Ga3": [8.08, 0.3, 5.31], "Ga5": [0.47, 10.56, 9.65], "Ga8": [2.67, 10.91, 0.98], "Ga11": [8.18, 3.48, 6.5], "Ga15": [8.28, 9.06, 1.33], "In17": [5.19, 2.38, 5.1], "In21": [1.71, 0.34, 6.53], "In30": [10.15, 1.14, 1.17], "O31": [9.85, 9.39, 9.14], "O39": [9.99, 8.06, 3.61], "O40": [4.6, 4.49, 5.23], "O43": [6.77, 3.48, 4.12], "O44": [8.13, 0.3, 7.36], "O45": [0.33, 1.3, 8.27], "O46": [3.0, 2.04, 1.28], "O49": [4.94, 9.39, 4.36], "O51": [3.65, 10.91, 7.05], "O53": [8.85, 2.09, 5.44], "O55": [9.81, 9.95, 1.71], "O56": [2.98, 2.11, 5.26], "O58": [6.16, 0.51, 5.65], "O59": [7.1, 4.96, 10.5], "O63": [4.41, 3.67, 10.52], "O70": [6.38, 1.71, 1.34], "O72": [4.64, 1.68, 3.21], "O73": [0.96, 9.28, 5.54], "O74": [0.52, 0.99, 10.99], "O76": [7.81, 0.55, 3.46], "O77": [-0.61, 7.55, 6.49], "O78": [9.43, 9.98, 5.46], "O80": [1.58, 9.74, 8.29], "O81": [11.29, 1.9, 2.93], "O82": [5.33, 1.0, 9.07], "O83": [4.3, 10.06, 1.56], "O84": [0.35, 3.92, 6.06], "O85": [2.08, 7.77, 3.11], "O87": [9.15, 2.96, 1.71], "O89": [8.86, 1.46, -0.57], "O90": [0.23, 3.72, 0.61], "Zn91": [0.19, 3.29, 7.93], "Zn92": [1.71, 2.55, -0.15], "Zn93": [9.39, 1.29, 8.41], "Zn96": [6.68, 1.03, 10.49], "Zn98": [6.38, 1.13, 7.54], "Zn100": [10.25, 5.47, 5.42], "Zn102": [3.39, 9.13, 3.22], "Zn104": [10.17, 7.58, 8.41], "Si105": [10.31, 8.68, 5.12]}}, {"charge": "−1", "unpaired_electrons": 1, "carriers": "some spread over the cell", "bonds_of_the_added_Si": "O at 1.61, O at 1.65, O at 1.66, O at 1.68 Å", "shortest_new_or_shortened_unbridged_contacts_between_the_films_cations": ["In16–In21 at 2.66 Å"], "atoms_with_most_spin": [{"atom": "In27", "spin": 0.05, "from_the_added_atom_angstrom": 3.3, "bonds": "O at 2.07, O at 2.10, O at 2.17, O at 2.26, O at 2.35 Å"}], "unpaired_electrons_tried_in_either_method": [1], "starts": {"HSE06": 1, "r²SCAN": 31}, "largest_force_ev_per_angstrom": 0.029, "relaxed_positions_of_atoms_that_moved_over_0.15_angstrom": {"Ga1": [3.66, 10.57, 8.87], "Ga3": [8.09, 0.3, 5.32], "Ga5": [0.48, 10.57, 9.66], "Ga8": [2.67, 10.91, 0.98], "Ga11": [8.19, 3.48, 6.5], "Ga15": [8.28, 9.06, 1.33], "In17": [5.19, 2.38, 5.11], "In21": [1.7, 0.35, 6.52], "In30": [10.14, 1.13, 1.18], "O31": [9.86, 9.38, 9.14], "O39": [9.97, 8.06, 3.63], "O40": [4.61, 4.49, 5.23], "O43": [6.78, 3.47, 4.13], "O44": [8.13, 0.31, 7.37], "O45": [0.33, 1.31, 8.29], "O46": [3.0, 2.05, 1.28], "O49": [4.94, 9.39, 4.36], "O51": [3.64, 10.91, 7.04], "O53": [8.85, 2.09, 5.44], "O55": [9.81, 9.95, 1.72], "O56": [2.98, 2.1, 5.27], "O58": [6.16, 0.51, 5.66], "O63": [4.41, 3.67, 10.52], "O70": [6.38, 1.71, 1.34], "O72": [4.64, 1.68, 3.21], "O73": [0.95, 9.28, 5.55], "O74": [0.52, 0.99, 11.0], "O76": [7.82, 0.55, 3.47], "O77": [-0.61, 7.55, 6.51], "O78": [9.43, 9.98, 5.47], "O80": [1.59, 9.76, 8.3], "O81": [11.29, 1.9, 2.93], "O82": [5.32, 0.99, 9.07], "O83": [4.31, 10.06, 1.56], "O84": [0.35, 3.92, 6.07], "O85": [2.1, 7.76, 3.13], "O89": [8.86, 1.46, -0.57], "O90": [0.23, 3.73, 0.61], "Zn91": [0.2, 3.3, 7.93], "Zn92": [1.71, 2.55, -0.15], "Zn93": [9.38, 1.29, 8.42], "Zn96": [6.68, 1.03, 10.49], "Zn98": [6.38, 1.13, 7.54], "Zn100": [10.26, 5.47, 5.42], "Zn102": [3.39, 9.14, 3.23], "Zn104": [10.17, 7.57, 8.42], "Si105": [10.3, 8.68, 5.13]}}]}